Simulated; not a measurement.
{"material": "amorphous BeO on 4H-SiC", "family": "amorphous insulators on GaN and silicon carbide", "design": {"channel": "4H-SiC", "host": "Be", "guest": "Be", "share": 0.4, "nitrogen": 0}, "what": "one periodic stack of amorphous BeO and 4H-SiC(0001), with two interfaces", "formula": "Be71C120H24O83Si120", "method": "Quenched from the melt with the learned potential PET-MAD, and partly relaxed in r²SCAN with the channel's inner planes held. The barriers use this stack's line-up, HSE06 edges for the channel, and dielectric-dependent PBE0 edges for the vibrating glass. The channel is two mirrored halves, whose backs are capped with hydrogen and face each other across a gap.", "check_against_measurements": {"summary": "Barriers for holes were compared with 18 photoemission values from three groups, mostly of simple oxides on GaN. A change of insulator within one group's values was 0.63 eV off, against 1.03 eV for predicting no change, but among the metal oxides alone it was hardly better than predicting no change. Barriers for electrons failed the same check (1.6 eV off, no better than no change), and oxynitrides, the interface's own dipole and the other properties are unchecked.", "properties": {"barrier for holes": {"bar": "missed, with an error in a change of 0.63 eV, where 0.5 was allowed and predicting no change gives 1.03", "least_change_taken_as_resolved": "0.65 eV"}}, "failed": {"barrier for electrons": "an error in a change of 1.63 eV, against a bar of 0.50 and 1.60 for predicting no change"}}, "known_limit": "Against 12 measured cases on GaN and SiC, ten of this method's conduction edges were within about 0.8 eV, as often high as low. MgO's was about 3 eV too low, and that of an oxide of Al and Ti 1.5 eV too high. So a change in the barrier for electrons between insulators was no better than predicting none.", "caveats": ["By our own rule, a cell is partly crystallised if its cations' strongest Bragg peak is over half a perfect crystal's. Glassy ones have 0.15 to 0.4 of it, and some lie between.", "The hybrid's gaps of these glasses can miss those of real films by about 2 eV either way. Silica's is 9.9 eV against a measured 8.9 (Afanas'ev and Stesmans, 2000), and MgO's barriers on GaN are 2.3 eV for holes and 0.1 for electrons, against a measured 1.2 and 2.8 (Supardan and colleagues, 2019)."], "quench_ps": 15.0, "partly_crystallised": false, "strongest_bragg_peak_of_the_cations": 0.16, "barriers_ev": {"electrons": 2.068, "holes": 3.129}, "r2scan_gap_at_one_k_point_ev": 2.973, "largest_force_left_ev_angstrom": 0.136, "structure_from_learned_potential": {"lattice_angstrom": [[9.228, 5.328, 0.0], [-9.228, 5.328, 0.0], [0.0, 0.0, 43.362]], "sites_fractional": [["Si", 0.0005, 0.497, 0.6321], ["Si", 0.1696, 0.8315, 0.6334], ["Si", 0.9979, 0.9955, 0.6313], ["Si", 0.1653, 0.3335, 0.6302], ["Si", 0.3342, 0.6682, 0.6318], ["Si", 0.3311, 0.171, 0.6325], ["Si", 0.4938, 0.5007, 0.6326], ["Si", 0.6674, 0.832, 0.6324], ["Si", 0.5032, 0.0047, 0.6341], ["Si", 0.6661, 0.3299, 0.6328], ["Si", 0.8312, 0.6586, 0.6323], ["Si", 0.8371, 0.168, 0.6312], ["C", 0.1666, 0.665, 0.6178], ["C", 0.3337, 0.0028, 0.619], ["C", 0.1636, 0.1648, 0.6171], ["C", 0.3315, 0.5011, 0.6165], ["C", 0.5013, 0.8351, 0.6185], ["C", 0.5003, 0.3356, 0.6185], ["C", 0.6652, 0.6639, 0.6184], ["C", 0.8328, 0.9985, 0.6173], ["C", 0.669, 0.1671, 0.6177], ["C", 0.8334, 0.4955, 0.6176], ["C", 0.9999, 0.8288, 0.6185], ["C", 0.0005, 0.3336, 0.6163], ["Si", 0.1665, 0.6662, 0.5741], ["Si", 0.3334, 0.0007, 0.5748], ["Si", 0.166, 0.166, 0.5737], ["Si", 0.3331, 0.5005, 0.5735], ["Si", 0.5003, 0.834, 0.5745], ["Si", 0.5002, 0.3339, 0.5744], ["Si", 0.6661, 0.6659, 0.5743], ["Si", 0.8329, 0.9998, 0.5738], ["Si", 0.6669, 0.1667, 0.5742], ["Si", 0.8333, 0.499, 0.5741], ["Si", 0.0001, 0.8323, 0.5744], ["Si", 1.0, 0.3336, 0.5734], ["C", 0.1667, 0.5, 0.5595], ["C", 0.3333, 0.8333, 0.5595], ["C", 0.1667, 1.0, 0.5595], ["C", 0.3333, 0.3333, 0.5595], ["C", 0.5, 0.6667, 0.5595], ["C", 0.5, 0.1667, 0.5595], ["C", 0.6667, 0.5, 0.5595], ["C", 0.8333, 0.8333, 0.5595], ["C", 0.6667, 1.0, 0.5595], ["C", 0.8333, 0.3333, 0.5595], ["C", 0.0, 0.6667, 0.5595], ["C", 0.0, 0.1667, 0.5595], ["Si", 0.1667, 0.5, 0.5159], ["Si", 0.3333, 0.8333, 0.5159], ["Si", 0.1667, 1.0, 0.5159], ["Si", 0.3333, 0.3333, 0.5159], ["Si", 0.5, 0.6667, 0.5159], ["Si", 0.5, 0.1667, 0.5159], ["Si", 0.6667, 0.5, 0.5159], ["Si", 0.8333, 0.8333, 0.5159], ["Si", 0.6667, 1.0, 0.5159], ["Si", 0.8333, 0.3333, 0.5159], ["Si", 0.0, 0.6667, 0.5159], ["Si", 0.0, 0.1667, 0.5159], ["C", 0.1667, 0.6667, 0.5013], ["C", 0.3333, 0.0, 0.5013], ["C", 0.1667, 0.1667, 0.5013], ["C", 0.3333, 0.5, 0.5013], ["C", 0.5, 0.8333, 0.5013], ["C", 0.5, 0.3333, 0.5013], ["C", 0.6667, 0.6667, 0.5013], ["C", 0.8333, 0.0, 0.5013], ["C", 0.6667, 0.1667, 0.5013], ["C", 0.8333, 0.5, 0.5013], ["C", 0.0, 0.8333, 0.5013], ["C", 0.0, 0.3333, 0.5013], ["Si", 0.1667, 0.6667, 0.4578], ["Si", 0.3333, 0.0, 0.4578], ["Si", 0.1667, 0.1667, 0.4578], ["Si", 0.3333, 0.5, 0.4578], ["Si", 0.5, 0.8333, 0.4578], ["Si", 0.5, 0.3333, 0.4578], ["Si", 0.6667, 0.6667, 0.4578], ["Si", 0.8333, 0.0, 0.4578], ["Si", 0.6667, 0.1667, 0.4578], ["Si", 0.8333, 0.5, 0.4578], ["Si", 0.0, 0.8333, 0.4578], ["Si", 0.0, 0.3333, 0.4578], ["C", 1.0, 0.5, 0.4434], ["C", 0.1667, 0.8333, 0.4434], ["C", 0.0, 0.0, 0.4434], ["C", 0.1667, 0.3333, 0.4434], ["C", 0.3333, 0.6667, 0.4434], ["C", 0.3333, 0.1667, 0.4434], ["C", 0.5, 0.5, 0.4434], ["C", 0.6667, 0.8333, 0.4434], ["C", 0.5, 1.0, 0.4434], ["C", 0.6667, 0.3333, 0.4434], ["C", 0.8333, 0.6667, 0.4434], ["C", 0.8333, 0.1667, 0.4434], ["Si", 1.0, 0.5, 0.3997], ["Si", 0.1667, 0.8333, 0.3997], ["Si", 0.0, 0.0, 0.3997], ["Si", 0.1667, 0.3333, 0.3997], ["Si", 0.3333, 0.6667, 0.3997], ["Si", 0.3333, 0.1667, 0.3997], ["Si", 0.5, 0.5, 0.3997], ["Si", 0.6667, 0.8333, 0.3997], ["Si", 0.5, 1.0, 0.3997], ["Si", 0.6667, 0.3333, 0.3997], ["Si", 0.8333, 0.6667, 0.3997], ["Si", 0.8333, 0.1667, 0.3997], ["C", 0.1667, 0.6667, 0.3852], ["C", 0.3333, 0.0, 0.3852], ["C", 0.1667, 0.1667, 0.3852], ["C", 0.3333, 0.5, 0.3852], ["C", 0.5, 0.8333, 0.3852], ["C", 0.5, 0.3333, 0.3852], ["C", 0.6667, 0.6667, 0.3852], ["C", 0.8333, 0.0, 0.3852], ["C", 0.6667, 0.1667, 0.3852], ["C", 0.8333, 0.5, 0.3852], ["C", 0.0, 0.8333, 0.3852], ["C", 0.0, 0.3333, 0.3852], ["H", 0.1667, 0.6667, 0.3605], ["H", 0.3333, 0.0, 0.3605], ["H", 0.1667, 0.1667, 0.3605], ["H", 0.3333, 0.5, 0.3605], ["H", 0.5, 0.8333, 0.3605], ["H", 0.5, 0.3333, 0.3605], ["H", 0.6667, 0.6667, 0.3605], ["H", 0.8333, 0.0, 0.3605], ["H", 0.6667, 0.1667, 0.3605], ["H", 0.8333, 0.5, 0.3605], ["H", 0.0, 0.8333, 0.3605], ["H", 0.0, 0.3333, 0.3605], ["Si", 0.0028, 0.5064, 0.0001], ["Si", 0.1814, 0.843, 0.998], ["Si", 0.0006, 0.0004, 0.0], ["Si", 0.163, 0.3321, 0.0008], ["Si", 0.333, 0.6687, 0.0012], ["Si", 0.3333, 0.1707, 0.0012], ["Si", 0.4932, 0.4967, 0.9999], ["Si", 0.6589, 0.8299, 0.9969], ["Si", 0.5051, 0.0148, 0.0004], ["Si", 0.6745, 0.3383, 0.0006], ["Si", 0.8368, 0.6692, 0.9997], ["Si", 0.8364, 0.1698, 0.9996], ["C", 0.1689, 0.6719, 0.014], ["C", 0.3366, 0.0069, 0.0154], ["C", 0.1661, 0.1682, 0.0154], ["C", 0.3305, 0.5006, 0.0154], ["C", 0.5001, 0.8397, 0.0134], ["C", 0.5034, 0.336, 0.0139], ["C", 0.6652, 0.6668, 0.0125], ["C", 0.8299, 0.9979, 0.0128], ["C", 0.673, 0.1722, 0.0154], ["C", 0.8367, 0.5048, 0.0153], ["C", 0.0064, 0.8351, 0.013], ["C", 0.0005, 0.3373, 0.0143], ["Si", 0.1668, 0.6679, 0.0579], ["Si", 0.3334, 0.0008, 0.0584], ["Si", 0.1665, 0.1668, 0.0584], ["Si", 0.3327, 0.4999, 0.0584], ["Si", 0.5006, 0.835, 0.0576], ["Si", 0.5008, 0.334, 0.058], ["Si", 0.6664, 0.6669, 0.0572], ["Si", 0.8318, 0.999, 0.0572], ["Si", 0.6679, 0.1675, 0.0584], ["Si", 0.8339, 0.5008, 0.0584], ["Si", 0.0017, 0.8335, 0.0574], ["Si", 1.0, 0.334, 0.058], ["C", 0.1667, 0.5, 0.0725], ["C", 0.3333, 0.8333, 0.0725], ["C", 0.1667, 1.0, 0.0725], ["C", 0.3333, 0.3333, 0.0725], ["C", 0.5, 0.6667, 0.0725], ["C", 0.5, 0.1667, 0.0725], ["C", 0.6667, 0.5, 0.0725], ["C", 0.8333, 0.8333, 0.0725], ["C", 0.6667, 1.0, 0.0725], ["C", 0.8333, 0.3333, 0.0725], ["C", 0.0, 0.6667, 0.0725], ["C", 0.0, 0.1667, 0.0725], ["Si", 0.1667, 0.5, 0.1161], ["Si", 0.3333, 0.8333, 0.1161], ["Si", 0.1667, 1.0, 0.1161], ["Si", 0.3333, 0.3333, 0.1161], ["Si", 0.5, 0.6667, 0.1161], ["Si", 0.5, 0.1667, 0.1161], ["Si", 0.6667, 0.5, 0.1161], ["Si", 0.8333, 0.8333, 0.1161], ["Si", 0.6667, 1.0, 0.1161], ["Si", 0.8333, 0.3333, 0.1161], ["Si", 0.0, 0.6667, 0.1161], ["Si", 0.0, 0.1667, 0.1161], ["C", 0.1667, 0.6667, 0.1307], ["C", 0.3333, 0.0, 0.1307], ["C", 0.1667, 0.1667, 0.1307], ["C", 0.3333, 0.5, 0.1307], ["C", 0.5, 0.8333, 0.1307], ["C", 0.5, 0.3333, 0.1307], ["C", 0.6667, 0.6667, 0.1307], ["C", 0.8333, 0.0, 0.1307], ["C", 0.6667, 0.1667, 0.1307], ["C", 0.8333, 0.5, 0.1307], ["C", 0.0, 0.8333, 0.1307], ["C", 0.0, 0.3333, 0.1307], ["Si", 0.1667, 0.6667, 0.1742], ["Si", 0.3333, 0.0, 0.1742], ["Si", 0.1667, 0.1667, 0.1742], ["Si", 0.3333, 0.5, 0.1742], ["Si", 0.5, 0.8333, 0.1742], ["Si", 0.5, 0.3333, 0.1742], ["Si", 0.6667, 0.6667, 0.1742], ["Si", 0.8333, 0.0, 0.1742], ["Si", 0.6667, 0.1667, 0.1742], ["Si", 0.8333, 0.5, 0.1742], ["Si", 0.0, 0.8333, 0.1742], ["Si", 0.0, 0.3333, 0.1742], ["C", 1.0, 0.5, 0.1886], ["C", 0.1667, 0.8333, 0.1886], ["C", 0.0, 0.0, 0.1886], ["C", 0.1667, 0.3333, 0.1886], ["C", 0.3333, 0.6667, 0.1886], ["C", 0.3333, 0.1667, 0.1886], ["C", 0.5, 0.5, 0.1886], ["C", 0.6667, 0.8333, 0.1886], ["C", 0.5, 1.0, 0.1886], ["C", 0.6667, 0.3333, 0.1886], ["C", 0.8333, 0.6667, 0.1886], ["C", 0.8333, 0.1667, 0.1886], ["Si", 1.0, 0.5, 0.2323], ["Si", 0.1667, 0.8333, 0.2323], ["Si", 0.0, 0.0, 0.2323], ["Si", 0.1667, 0.3333, 0.2323], ["Si", 0.3333, 0.6667, 0.2323], ["Si", 0.3333, 0.1667, 0.2323], ["Si", 0.5, 0.5, 0.2323], ["Si", 0.6667, 0.8333, 0.2323], ["Si", 0.5, 1.0, 0.2323], ["Si", 0.6667, 0.3333, 0.2323], ["Si", 0.8333, 0.6667, 0.2323], ["Si", 0.8333, 0.1667, 0.2323], ["C", 0.1667, 0.6667, 0.2468], ["C", 0.3333, 0.0, 0.2468], ["C", 0.1667, 0.1667, 0.2468], ["C", 0.3333, 0.5, 0.2468], ["C", 0.5, 0.8333, 0.2468], ["C", 0.5, 0.3333, 0.2468], ["C", 0.6667, 0.6667, 0.2468], ["C", 0.8333, 0.0, 0.2468], ["C", 0.6667, 0.1667, 0.2468], ["C", 0.8333, 0.5, 0.2468], ["C", 0.0, 0.8333, 0.2468], ["C", 0.0, 0.3333, 0.2468], ["H", 0.1667, 0.6667, 0.2715], ["H", 0.3333, 0.0, 0.2715], ["H", 0.1667, 0.1667, 0.2715], ["H", 0.3333, 0.5, 0.2715], ["H", 0.5, 0.8333, 0.2715], ["H", 0.5, 0.3333, 0.2715], ["H", 0.6667, 0.6667, 0.2715], ["H", 0.8333, 0.0, 0.2715], ["H", 0.6667, 0.1667, 0.2715], ["H", 0.8333, 0.5, 0.2715], ["H", 0.0, 0.8333, 0.2715], ["H", 0.0, 0.3333, 0.2715], ["Be", 0.6897, 0.6398, 0.8406], ["Be", 0.0817, 0.3327, 0.7475], ["Be", 0.4588, 0.4088, 0.8379], ["O", 0.1501, 0.8539, 0.8772], ["Be", 0.0215, 0.3352, 0.6815], ["Be", 0.2678, 0.4126, 0.8466], ["O", 0.0067, 0.7311, 0.7719], ["O", 0.7413, 0.6109, 0.7731], ["O", 0.5169, 0.0266, 0.6706], ["O", 0.6137, 0.4786, 0.8241], ["O", 0.3202, 0.2001, 0.6694], ["Be", 0.8373, 0.4955, 0.9496], ["Be", 0.6258, 0.0507, 0.7439], ["O", 0.0311, 0.5638, 0.8673], ["Be", 0.3753, 0.7117, 0.8988], ["Be", 0.0088, 0.3115, 0.8858], ["O", 0.8421, 0.4619, 0.7212], ["O", 0.1013, 0.2121, 0.7641], ["O", 0.3874, 0.0883, 0.9098], ["O", 0.9992, 0.9952, 0.9636], ["Be", 0.7323, 0.4661, 0.6908], ["O", 0.8534, 0.5506, 0.9139], ["O", 0.266, 0.9227, 0.7877], ["Be", 0.3623, 0.0499, 0.9478], ["Be", 0.9652, 0.2269, 0.8382], ["Be", 0.2119, 0.1957, 0.7396], ["O", 0.98, 0.3146, 0.7183], ["Be", 0.4556, 0.6255, 0.9488], ["O", 0.0023, 0.3763, 0.8186], ["O", 0.46, 0.164, 0.7146], ["O", 0.9779, 0.9777, 0.669], ["O", 0.6354, 0.911, 0.7499], ["Be", 0.8747, 0.3608, 0.7992], ["Be", 0.0349, 0.9507, 0.701], ["O", 0.3331, 0.6653, 0.9633], ["Be", 0.1568, 0.2088, 0.8911], ["Be", 0.874, 0.6074, 0.7869], ["Be", 0.2302, 0.7228, 0.6871], ["O", 0.5644, 0.0503, 0.8668], ["Be", 0.0421, 0.9218, 0.8788], ["O", 0.8111, 0.2823, 0.7697], ["Be", 0.0226, 0.0939, 0.791], ["O", 0.1693, 0.0579, 0.7182], ["Be", 0.1431, 0.7093, 0.8841], ["O", 0.9392, 0.8459, 0.9122], ["Be", 0.7089, 0.3948, 0.8327], ["Be", 0.2776, 0.0195, 0.8785], ["Be", 0.5232, 0.104, 0.8354], ["O", 0.8754, 0.8963, 0.767], ["Be", 0.9995, 0.5252, 0.706], ["O", 0.4473, 0.6239, 0.9132], ["O", 0.4483, 0.4796, 0.9629], ["O", 0.7072, 0.3465, 0.963], ["Be", 0.4843, 0.8967, 0.8518], ["Be", 0.1514, 0.4629, 0.7992], ["O", 0.3307, 0.1756, 0.963], ["O", 0.3607, 0.7718, 0.7605], ["Be", 0.714, 0.4819, 0.7412], ["O", 0.005, 0.477, 0.6703], ["Be", 0.5189, 0.0391, 0.9044], ["Be", 0.9481, 0.813, 0.7508], ["Be", 0.8892, 0.7021, 0.9285], ["Be", 0.5788, 0.1617, 0.693], ["O", 0.5164, 0.0645, 0.9639], ["Be", 0.6891, 0.1928, 0.9483], ["O", 0.3515, 0.0657, 0.8419], ["Be", 0.0191, 0.5445, 0.8317], ["Be", 0.2857, 0.6629, 0.8335], ["O", 0.9986, 0.5196, 0.962], ["O", 0.7425, 0.3838, 0.8687], ["O", 0.5267, 0.0797, 0.7654], ["Be", 0.8297, 0.3133, 0.7342], ["Be", 0.7929, 0.8088, 0.8878], ["O", 0.9163, 0.0916, 0.8164], ["O", 0.8398, 0.6487, 0.9621], ["Be", 0.8393, 0.1521, 0.7046], ["Be", 0.4222, 0.2584, 0.9103], ["O", 0.1618, 0.6851, 0.817], ["Be", 0.8268, 0.9469, 0.6835], ["O", 0.1218, 0.3033, 0.8644], ["Be", 0.5896, 0.4715, 0.7839], ["O", 0.9042, 0.9379, 0.8648], ["Be", 0.0909, 0.5256, 0.932], ["Be", 0.7173, 0.2002, 0.8799], ["Be", 0.4155, 0.4848, 0.7385], ["Be", 0.7695, 0.7628, 0.7863], ["O", 0.8197, 0.625, 0.6694], ["O", 0.6713, 0.169, 0.9141], ["O", 0.2029, 0.6702, 0.9148], ["O", 0.274, 0.5239, 0.8224], ["O", 0.416, 0.4735, 0.8633], ["O", 0.868, 0.5024, 0.8122], ["Be", 0.3339, 0.3121, 0.7861], ["O", 0.4605, 0.8708, 0.919], ["Be", 0.1417, 0.7647, 0.7894], ["Be", 0.4434, 0.4789, 0.8983], ["O", 0.6091, 0.349, 0.7636], ["Be", 0.8889, 0.4915, 0.884], ["Be", 0.3162, 0.1221, 0.7004], ["O", 0.5484, 0.4098, 0.9057], ["Be", 0.9703, 0.9857, 0.9306], ["O", 0.8566, 0.0218, 0.7145], ["O", 0.7473, 0.7786, 0.82], ["O", 0.6191, 0.794, 0.9595], ["Be", 0.8613, 0.9397, 0.8313], ["Be", 0.6477, 0.2337, 0.7811], ["O", 0.4444, 0.4637, 0.7731], ["Be", 0.2292, 0.0434, 0.7841], ["O", 0.9241, 0.8038, 0.716], ["Be", 0.2986, 0.3165, 0.9491], ["O", 0.9962, 0.1266, 0.9129], ["O", 0.8388, 0.182, 0.9615], ["O", 0.164, 0.3379, 0.6684], ["O", 0.1532, 0.6396, 0.7167], ["O", 0.2951, 0.2993, 0.9133], ["Be", 0.2296, 0.1257, 0.8356], ["O", 0.1525, 0.3125, 0.9628], ["O", 0.0212, 0.3766, 0.9174], ["Be", 0.6004, 0.8488, 0.9253], ["Be", 0.3113, 0.9288, 0.8223], ["O", 0.6407, 0.2392, 0.8176], ["O", 0.151, 0.4831, 0.7642], ["Be", 0.9957, 0.245, 0.9398], ["Be", 0.7928, 0.6794, 0.7006], ["O", 0.7051, 0.1622, 0.7174], ["O", 0.1764, 0.0912, 0.8726], ["O", 0.3023, 0.3462, 0.7206], ["O", 0.4549, 0.6373, 0.7239], ["Be", 0.7912, 0.9428, 0.7442], ["Be", 0.31, 0.345, 0.6844], ["O", 0.6664, 0.5382, 0.7138], ["O", 0.7293, 0.6474, 0.8746], ["O", 0.4578, 0.927, 0.8179], ["O", 0.326, 0.1821, 0.7661], ["O", 0.4564, 0.5014, 0.6701], ["O", 0.8606, 0.1907, 0.8701], ["O", 0.3403, 0.6764, 0.6705], ["O", 0.6645, 0.3239, 0.6709], ["Be", 0.4894, 0.7695, 0.7448], ["Be", 0.4451, 0.6291, 0.6882], ["Be", 0.6951, 0.4955, 0.8909], ["O", 0.6805, 0.8302, 0.6702], ["Be", 0.3093, 0.7815, 0.9412], ["Be", 0.8567, 0.0432, 0.8876], ["O", 0.1199, 0.0375, 0.8072], ["O", 0.7224, 0.901, 0.9016], ["O", 0.8706, 0.1847, 0.6685], ["O", 0.18, 0.8182, 0.6705], ["Be", 0.4169, 0.9208, 0.7794], ["O", 0.3665, 0.7476, 0.8633], ["Be", 0.4711, 0.1941, 0.7494], ["O", 0.3166, 0.2922, 0.8223], ["O", 0.2397, 0.8704, 0.9606], ["Be", 0.2271, 0.6316, 0.7466]]}, "structure_after_r2scan": {"lattice_angstrom": [[9.228, 5.328, 0.0], [-9.228, 5.328, 0.0], [0.0, 0.0, 43.362]], "sites_fractional": [["Si", 0.9989, 0.4951, 0.6318], ["Si", 0.1683, 0.8299, 0.6333], ["Si", 0.9971, 0.9935, 0.6311], ["Si", 0.1638, 0.3312, 0.63], ["Si", 0.3329, 0.6665, 0.6316], ["Si", 0.3297, 0.1682, 0.6322], ["Si", 0.4923, 0.4984, 0.6324], ["Si", 0.6664, 0.83, 0.6323], ["Si", 0.5019, 0.0022, 0.6339], ["Si", 0.6642, 0.3277, 0.6325], ["Si", 0.8296, 0.6566, 0.6321], ["Si", 0.8355, 0.1658, 0.631], ["C", 0.1652, 0.6635, 0.6178], ["C", 0.3326, 0.0005, 0.619], ["C", 0.1625, 0.1628, 0.6171], ["C", 0.3299, 0.4991, 0.6165], ["C", 0.5003, 0.8332, 0.6185], ["C", 0.4987, 0.3334, 0.6185], ["C", 0.6639, 0.662, 0.6184], ["C", 0.832, 0.9968, 0.6174], ["C", 0.6676, 0.165, 0.6176], ["C", 0.8317, 0.4937, 0.6176], ["C", 0.9986, 0.8268, 0.6185], ["C", 0.9991, 0.3317, 0.6163], ["Si", 0.1664, 0.666, 0.5741], ["Si", 0.3333, 0.0005, 0.5748], ["Si", 0.1658, 0.1658, 0.5737], ["Si", 0.3329, 0.5003, 0.5735], ["Si", 0.5003, 0.8339, 0.5745], ["Si", 0.5002, 0.3338, 0.5745], ["Si", 0.6659, 0.6656, 0.5744], ["Si", 0.8328, 0.9996, 0.5739], ["Si", 0.667, 0.1666, 0.5742], ["Si", 0.8332, 0.4987, 0.5741], ["Si", 0.0001, 0.8321, 0.5744], ["Si", 0.9999, 0.3335, 0.5734], ["C", 0.1667, 0.5, 0.5595], ["C", 0.3333, 0.8333, 0.5595], ["C", 0.1667, 1.0, 0.5595], ["C", 0.3333, 0.3333, 0.5595], ["C", 0.5, 0.6667, 0.5595], ["C", 0.5, 0.1667, 0.5595], ["C", 0.6667, 0.5, 0.5595], ["C", 0.8333, 0.8333, 0.5595], ["C", 0.6667, 1.0, 0.5595], ["C", 0.8333, 0.3333, 0.5595], ["C", 0.0, 0.6667, 0.5595], ["C", 0.0, 0.1667, 0.5595], ["Si", 0.1667, 0.5, 0.5159], ["Si", 0.3333, 0.8333, 0.5159], ["Si", 0.1667, 1.0, 0.5159], ["Si", 0.3333, 0.3333, 0.5159], ["Si", 0.5, 0.6667, 0.5159], ["Si", 0.5, 0.1667, 0.5159], ["Si", 0.6667, 0.5, 0.5159], ["Si", 0.8333, 0.8333, 0.5159], ["Si", 0.6667, 1.0, 0.5159], ["Si", 0.8333, 0.3333, 0.5159], ["Si", 0.0, 0.6667, 0.5159], ["Si", 0.0, 0.1667, 0.5159], ["C", 0.1667, 0.6667, 0.5013], ["C", 0.3333, 0.0, 0.5013], ["C", 0.1667, 0.1667, 0.5013], ["C", 0.3333, 0.5, 0.5013], ["C", 0.5, 0.8333, 0.5013], ["C", 0.5, 0.3333, 0.5013], ["C", 0.6667, 0.6667, 0.5013], ["C", 0.8333, 0.0, 0.5013], ["C", 0.6667, 0.1667, 0.5013], ["C", 0.8333, 0.5, 0.5013], ["C", 0.0, 0.8333, 0.5013], ["C", 0.0, 0.3333, 0.5013], ["Si", 0.1667, 0.6667, 0.4578], ["Si", 0.3333, 0.0, 0.4578], ["Si", 0.1667, 0.1667, 0.4578], ["Si", 0.3333, 0.5, 0.4578], ["Si", 0.5, 0.8333, 0.4578], ["Si", 0.5, 0.3333, 0.4578], ["Si", 0.6667, 0.6667, 0.4578], ["Si", 0.8333, 0.0, 0.4578], ["Si", 0.6667, 0.1667, 0.4578], ["Si", 0.8333, 0.5, 0.4578], ["Si", 0.0, 0.8333, 0.4578], ["Si", 0.0, 0.3333, 0.4578], ["C", 1.0, 0.5, 0.4434], ["C", 0.1667, 0.8333, 0.4434], ["C", 0.0, 0.0, 0.4434], ["C", 0.1667, 0.3333, 0.4434], ["C", 0.3333, 0.6667, 0.4434], ["C", 0.3333, 0.1667, 0.4434], ["C", 0.5, 0.5, 0.4434], ["C", 0.6667, 0.8333, 0.4434], ["C", 0.5, 1.0, 0.4434], ["C", 0.6667, 0.3333, 0.4434], ["C", 0.8333, 0.6667, 0.4434], ["C", 0.8333, 0.1667, 0.4434], ["Si", 1.0, 0.5, 0.3997], ["Si", 0.1667, 0.8333, 0.3997], ["Si", 0.0, 0.0, 0.3997], ["Si", 0.1667, 0.3333, 0.3997], ["Si", 0.3333, 0.6667, 0.3997], ["Si", 0.3333, 0.1667, 0.3997], ["Si", 0.5, 0.5, 0.3997], ["Si", 0.6667, 0.8333, 0.3997], ["Si", 0.5, 1.0, 0.3997], ["Si", 0.6667, 0.3333, 0.3997], ["Si", 0.8333, 0.6667, 0.3997], ["Si", 0.8333, 0.1667, 0.3997], ["C", 0.1667, 0.6667, 0.3852], ["C", 0.3333, 0.0, 0.3852], ["C", 0.1667, 0.1667, 0.3852], ["C", 0.3333, 0.5, 0.3852], ["C", 0.5, 0.8333, 0.3852], ["C", 0.5, 0.3333, 0.3852], ["C", 0.6667, 0.6667, 0.3852], ["C", 0.8333, 0.0, 0.3852], ["C", 0.6667, 0.1667, 0.3852], ["C", 0.8333, 0.5, 0.3852], ["C", 0.0, 0.8333, 0.3852], ["C", 0.0, 0.3333, 0.3852], ["H", 0.1667, 0.6667, 0.3605], ["H", 0.3333, 0.0, 0.3605], ["H", 0.1667, 0.1667, 0.3605], ["H", 0.3333, 0.5, 0.3605], ["H", 0.5, 0.8333, 0.3605], ["H", 0.5, 0.3333, 0.3605], ["H", 0.6667, 0.6667, 0.3605], ["H", 0.8333, 0.0, 0.3605], ["H", 0.6667, 0.1667, 0.3605], ["H", 0.8333, 0.5, 0.3605], ["H", 0.0, 0.8333, 0.3605], ["H", 0.0, 0.3333, 0.3605], ["Si", 0.002, 0.5048, 0.0003], ["Si", 0.1798, 0.8408, 0.998], ["Si", 0.9994, 0.9987, 1.0], ["Si", 0.1618, 0.3305, 0.0008], ["Si", 0.3321, 0.6669, 0.0011], ["Si", 0.3322, 0.1688, 0.001], ["Si", 0.4922, 0.4949, 0.9998], ["Si", 0.658, 0.828, 0.997], ["Si", 0.5037, 0.0121, 0.0004], ["Si", 0.6729, 0.3364, 0.0006], ["Si", 0.8354, 0.6675, 0.9998], ["Si", 0.8352, 0.1679, 0.9996], ["C", 0.1683, 0.6702, 0.014], ["C", 0.3355, 0.0051, 0.0153], ["C", 0.1652, 0.1665, 0.0152], ["C", 0.3298, 0.499, 0.0153], ["C", 0.4992, 0.8378, 0.0134], ["C", 0.5022, 0.3343, 0.0138], ["C", 0.6642, 0.6649, 0.0125], ["C", 0.8291, 0.9965, 0.0128], ["C", 0.6716, 0.1703, 0.0153], ["C", 0.8356, 0.5032, 0.0152], ["C", 0.005, 0.8337, 0.0129], ["C", 0.9994, 0.3357, 0.0142], ["Si", 0.1667, 0.6677, 0.0579], ["Si", 0.3333, 0.0006, 0.0583], ["Si", 0.1664, 0.1666, 0.0582], ["Si", 0.3324, 0.4997, 0.0583], ["Si", 0.5005, 0.835, 0.0575], ["Si", 0.5008, 0.3338, 0.0578], ["Si", 0.6662, 0.6666, 0.0571], ["Si", 0.8316, 0.9989, 0.0572], ["Si", 0.6678, 0.1673, 0.0583], ["Si", 0.8339, 0.5006, 0.0583], ["Si", 0.0018, 0.8333, 0.0573], ["Si", 0.9999, 0.3339, 0.0579], ["C", 0.1667, 0.5, 0.0725], ["C", 0.3333, 0.8333, 0.0725], ["C", 0.1667, 1.0, 0.0725], ["C", 0.3333, 0.3333, 0.0725], ["C", 0.5, 0.6667, 0.0725], ["C", 0.5, 0.1667, 0.0725], ["C", 0.6667, 0.5, 0.0725], ["C", 0.8333, 0.8333, 0.0725], ["C", 0.6667, 1.0, 0.0725], ["C", 0.8333, 0.3333, 0.0725], ["C", 0.0, 0.6667, 0.0725], ["C", 0.0, 0.1667, 0.0725], ["Si", 0.1667, 0.5, 0.1161], ["Si", 0.3333, 0.8333, 0.1161], ["Si", 0.1667, 1.0, 0.1161], ["Si", 0.3333, 0.3333, 0.1161], ["Si", 0.5, 0.6667, 0.1161], ["Si", 0.5, 0.1667, 0.1161], ["Si", 0.6667, 0.5, 0.1161], ["Si", 0.8333, 0.8333, 0.1161], ["Si", 0.6667, 1.0, 0.1161], ["Si", 0.8333, 0.3333, 0.1161], ["Si", 0.0, 0.6667, 0.1161], ["Si", 0.0, 0.1667, 0.1161], ["C", 0.1667, 0.6667, 0.1307], ["C", 0.3333, 0.0, 0.1307], ["C", 0.1667, 0.1667, 0.1307], ["C", 0.3333, 0.5, 0.1307], ["C", 0.5, 0.8333, 0.1307], ["C", 0.5, 0.3333, 0.1307], ["C", 0.6667, 0.6667, 0.1307], ["C", 0.8333, 0.0, 0.1307], ["C", 0.6667, 0.1667, 0.1307], ["C", 0.8333, 0.5, 0.1307], ["C", 0.0, 0.8333, 0.1307], ["C", 0.0, 0.3333, 0.1307], ["Si", 0.1667, 0.6667, 0.1742], ["Si", 0.3333, 0.0, 0.1742], ["Si", 0.1667, 0.1667, 0.1742], ["Si", 0.3333, 0.5, 0.1742], ["Si", 0.5, 0.8333, 0.1742], ["Si", 0.5, 0.3333, 0.1742], ["Si", 0.6667, 0.6667, 0.1742], ["Si", 0.8333, 0.0, 0.1742], ["Si", 0.6667, 0.1667, 0.1742], ["Si", 0.8333, 0.5, 0.1742], ["Si", 0.0, 0.8333, 0.1742], ["Si", 0.0, 0.3333, 0.1742], ["C", 1.0, 0.5, 0.1886], ["C", 0.1667, 0.8333, 0.1886], ["C", 0.0, 0.0, 0.1886], ["C", 0.1667, 0.3333, 0.1886], ["C", 0.3333, 0.6667, 0.1886], ["C", 0.3333, 0.1667, 0.1886], ["C", 0.5, 0.5, 0.1886], ["C", 0.6667, 0.8333, 0.1886], ["C", 0.5, 1.0, 0.1886], ["C", 0.6667, 0.3333, 0.1886], ["C", 0.8333, 0.6667, 0.1886], ["C", 0.8333, 0.1667, 0.1886], ["Si", 1.0, 0.5, 0.2323], ["Si", 0.1667, 0.8333, 0.2323], ["Si", 0.0, 0.0, 0.2323], ["Si", 0.1667, 0.3333, 0.2323], ["Si", 0.3333, 0.6667, 0.2323], ["Si", 0.3333, 0.1667, 0.2323], ["Si", 0.5, 0.5, 0.2323], ["Si", 0.6667, 0.8333, 0.2323], ["Si", 0.5, 1.0, 0.2323], ["Si", 0.6667, 0.3333, 0.2323], ["Si", 0.8333, 0.6667, 0.2323], ["Si", 0.8333, 0.1667, 0.2323], ["C", 0.1667, 0.6667, 0.2468], ["C", 0.3333, 0.0, 0.2468], ["C", 0.1667, 0.1667, 0.2468], ["C", 0.3333, 0.5, 0.2468], ["C", 0.5, 0.8333, 0.2468], ["C", 0.5, 0.3333, 0.2468], ["C", 0.6667, 0.6667, 0.2468], ["C", 0.8333, 0.0, 0.2468], ["C", 0.6667, 0.1667, 0.2468], ["C", 0.8333, 0.5, 0.2468], ["C", 0.0, 0.8333, 0.2468], ["C", 0.0, 0.3333, 0.2468], ["H", 0.1667, 0.6667, 0.2715], ["H", 0.3333, 0.0, 0.2715], ["H", 0.1667, 0.1667, 0.2715], ["H", 0.3333, 0.5, 0.2715], ["H", 0.5, 0.8333, 0.2715], ["H", 0.5, 0.3333, 0.2715], ["H", 0.6667, 0.6667, 0.2715], ["H", 0.8333, 0.0, 0.2715], ["H", 0.6667, 0.1667, 0.2715], ["H", 0.8333, 0.5, 0.2715], ["H", 0.0, 0.8333, 0.2715], ["H", 0.0, 0.3333, 0.2715], ["Be", 0.6876, 0.6344, 0.8408], ["Be", 0.0799, 0.3273, 0.7471], ["Be", 0.4566, 0.4039, 0.838], ["O", 0.1468, 0.8487, 0.8771], ["Be", 0.0193, 0.3319, 0.681], ["Be", 0.2661, 0.4083, 0.8466], ["O", 0.0041, 0.7258, 0.7719], ["O", 0.7385, 0.6043, 0.7732], ["O", 0.5152, 0.0224, 0.6705], ["O", 0.6115, 0.4731, 0.8243], ["O", 0.318, 0.1954, 0.6693], ["Be", 0.8365, 0.4929, 0.95], ["Be", 0.6225, 0.045, 0.7434], ["O", 0.0284, 0.5588, 0.8674], ["Be", 0.3737, 0.7072, 0.8987], ["Be", 0.0068, 0.3063, 0.8859], ["O", 0.8396, 0.4575, 0.721], ["O", 0.0989, 0.2063, 0.7639], ["O", 0.3845, 0.0834, 0.9097], ["O", 0.9968, 0.9925, 0.9635], ["Be", 0.7295, 0.4625, 0.6905], ["O", 0.8528, 0.5473, 0.9141], ["O", 0.2634, 0.9175, 0.7878], ["Be", 0.3598, 0.0458, 0.948], ["Be", 0.9629, 0.2216, 0.8381], ["Be", 0.2096, 0.1888, 0.7394], ["O", 0.978, 0.3106, 0.7181], ["Be", 0.4537, 0.6218, 0.9489], ["O", 0.0007, 0.3715, 0.8185], ["O", 0.4585, 0.1592, 0.7144], ["O", 0.977, 0.9746, 0.669], ["O", 0.6326, 0.9056, 0.7494], ["Be", 0.8728, 0.355, 0.7991], ["Be", 0.0337, 0.9442, 0.7005], ["O", 0.3311, 0.6615, 0.9631], ["Be", 0.1553, 0.2049, 0.8913], ["Be", 0.8718, 0.6019, 0.787], ["Be", 0.2269, 0.7193, 0.6867], ["O", 0.5626, 0.0453, 0.8668], ["Be", 0.0398, 0.9178, 0.8788], ["O", 0.8091, 0.2775, 0.7696], ["Be", 0.0205, 0.0889, 0.7911], ["O", 0.1679, 0.0505, 0.7181], ["Be", 0.1395, 0.7042, 0.8844], ["O", 0.9375, 0.8426, 0.9123], ["Be", 0.7071, 0.3896, 0.8328], ["Be", 0.275, 0.0144, 0.8784], ["Be", 0.5216, 0.099, 0.8354], ["O", 0.8713, 0.8888, 0.7667], ["Be", 0.9966, 0.5215, 0.7055], ["O", 0.4462, 0.6198, 0.9131], ["O", 0.4476, 0.4764, 0.9627], ["O", 0.706, 0.3437, 0.9629], ["Be", 0.4844, 0.8918, 0.8516], ["Be", 0.1497, 0.4577, 0.799], ["O", 0.328, 0.1716, 0.9627], ["O", 0.3579, 0.7664, 0.7603], ["Be", 0.7102, 0.4755, 0.741], ["O", 0.0027, 0.4737, 0.67], ["Be", 0.5169, 0.035, 0.9045], ["Be", 0.9451, 0.8068, 0.7505], ["Be", 0.8905, 0.6997, 0.9288], ["Be", 0.5774, 0.1578, 0.6925], ["O", 0.5142, 0.0609, 0.9637], ["Be", 0.6867, 0.189, 0.9485], ["O", 0.3498, 0.061, 0.8419], ["Be", 0.0166, 0.5396, 0.8318], ["Be", 0.2844, 0.6585, 0.8333], ["O", 0.9976, 0.5172, 0.962], ["O", 0.7409, 0.3797, 0.8689], ["O", 0.5245, 0.0741, 0.7652], ["Be", 0.8276, 0.3092, 0.734], ["Be", 0.7911, 0.8051, 0.8879], ["O", 0.9134, 0.0864, 0.8163], ["O", 0.8389, 0.6461, 0.9621], ["Be", 0.8371, 0.148, 0.7043], ["Be", 0.4198, 0.2537, 0.911], ["O", 0.1591, 0.6795, 0.817], ["Be", 0.8262, 0.9451, 0.6831], ["O", 0.1201, 0.2992, 0.8644], ["Be", 0.5868, 0.4651, 0.784], ["O", 0.902, 0.9338, 0.8647], ["Be", 0.0903, 0.5213, 0.9324], ["Be", 0.7154, 0.1953, 0.8801], ["Be", 0.4128, 0.4787, 0.7383], ["Be", 0.7648, 0.7561, 0.7862], ["O", 0.8166, 0.6212, 0.6692], ["O", 0.6692, 0.1651, 0.9141], ["O", 0.2009, 0.6655, 0.9147], ["O", 0.2722, 0.5191, 0.8222], ["O", 0.4142, 0.4689, 0.8634], ["O", 0.8658, 0.4966, 0.8121], ["Be", 0.3323, 0.3063, 0.7861], ["O", 0.4581, 0.8663, 0.9188], ["Be", 0.1392, 0.7597, 0.7894], ["Be", 0.4417, 0.4747, 0.8985], ["O", 0.6064, 0.3428, 0.7636], ["Be", 0.887, 0.4858, 0.8844], ["Be", 0.3144, 0.1163, 0.7], ["O", 0.5462, 0.4046, 0.9057], ["Be", 0.9668, 0.9819, 0.9308], ["O", 0.8554, 0.0185, 0.7144], ["O", 0.7449, 0.7724, 0.82], ["O", 0.6175, 0.7912, 0.9596], ["Be", 0.8566, 0.9343, 0.8313], ["Be", 0.6455, 0.2278, 0.7811], ["O", 0.4422, 0.4575, 0.773], ["Be", 0.2265, 0.0376, 0.7841], ["O", 0.9199, 0.7983, 0.7158], ["Be", 0.2963, 0.3131, 0.9494], ["O", 0.9941, 0.1228, 0.9129], ["O", 0.836, 0.1778, 0.9615], ["O", 0.1619, 0.335, 0.6683], ["O", 0.15, 0.6353, 0.7165], ["O", 0.2931, 0.2954, 0.9135], ["Be", 0.2277, 0.1208, 0.8356], ["O", 0.1506, 0.3105, 0.9627], ["O", 0.0191, 0.3726, 0.9174], ["Be", 0.5993, 0.8466, 0.9256], ["Be", 0.3104, 0.9246, 0.8223], ["O", 0.639, 0.234, 0.8176], ["O", 0.149, 0.4775, 0.7639], ["Be", 0.9933, 0.2412, 0.9401], ["Be", 0.788, 0.6746, 0.7003], ["O", 0.7032, 0.1585, 0.7172], ["O", 0.1743, 0.087, 0.8727], ["O", 0.2999, 0.3397, 0.7205], ["O", 0.4503, 0.6308, 0.7238], ["Be", 0.7885, 0.9369, 0.7439], ["Be", 0.3073, 0.3404, 0.6841], ["O", 0.663, 0.5329, 0.7138], ["O", 0.7282, 0.6434, 0.8748], ["O", 0.4565, 0.9223, 0.8178], ["O", 0.3239, 0.176, 0.7661], ["O", 0.4542, 0.4971, 0.67], ["O", 0.8587, 0.1865, 0.87], ["O", 0.3368, 0.6724, 0.6704], ["O", 0.6627, 0.3205, 0.6708], ["Be", 0.4863, 0.7634, 0.7447], ["Be", 0.4404, 0.6233, 0.688], ["Be", 0.6936, 0.4912, 0.8912], ["O", 0.6795, 0.829, 0.6702], ["Be", 0.3068, 0.7773, 0.9414], ["Be", 0.8546, 0.0392, 0.8876], ["O", 0.1178, 0.0323, 0.8073], ["O", 0.7204, 0.8974, 0.9017], ["O", 0.8689, 0.1813, 0.6684], ["O", 0.1781, 0.8163, 0.6705], ["Be", 0.4141, 0.9151, 0.7793], ["O", 0.3657, 0.7428, 0.8631], ["Be", 0.4685, 0.1882, 0.7493], ["O", 0.3146, 0.2872, 0.8223], ["O", 0.2371, 0.8663, 0.9605], ["Be", 0.2246, 0.6262, 0.7462]]}, "definitions": "The barrier for holes is the channel's valence edge less the insulator's, and that for electrons is the insulator's conduction edge less the channel's. By our own rule, the glass's valence edge passes over one filled level for every 20 anions, which in oxides usually puts it 0.2 to 0.7 eV under the highest, and with nitrogen can put it further. Its conduction edge passes over up to as many empty levels that are spread over fewer than ten atoms.", "run_times": ["r²SCAN and HSE06 on the channel's crystal (8 atoms): 8 s on 16 vCPUs (Intel Xeon).", "melt, quench and vibrations of the glass with PET-MAD, 6 runs (152 atoms): 3,662 to 5,825 s each on 4 vCPUs (AMD EPYC).", "r²SCAN relaxation of the glass in the DFT code, 6 runs (152 atoms): 61 to 230 s each on 16 vCPUs (AMD EPYC, Intel Xeon).", "levels of the glass in the DFT code, once with HSE06 and twice with dielectric-dependent PBE0, 6 runs (152 atoms): 126 to 235 s each on 16 vCPUs (AMD EPYC, Intel Xeon).", "melt and quench of the insulator on the channel with PET-MAD, 10 runs (322 atoms): 1,888 to 2,488 s each on 16 vCPUs (AMD EPYC).", "r²SCAN relaxation of the stack in the DFT code, 10 runs (418 atoms): 136 to 324 s each on 16 vCPUs (AMD EPYC)."]}